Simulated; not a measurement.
{"formula": "WMn2Ni9", "space_group": "P4/mmm", "property": "magnetocrystalline anisotropy and orbital moments", "method": {"name": "r²SCAN with spin–orbit coupling, in the projected form, by second variation, summed by tetrahedra", "program": "dft", "known_error": "On 20 ferromagnetic metals in our tests, given their measured structures and orders, it had the measured easy direction for 16 and the anisotropy constant within a factor of two for 10, but another order can reverse its sign. r²SCAN has no unique form for spins that can tilt. On 60 random magnets with small cells, in the DFT code but with smearing, older PAW data and coarser k-meshes, the spin–orbit part in its multicollinear form, which we trust less, differed from the projected form's by a median of 21%, and had the other sign for 6. In the projected form, second variation came within 10% of self-consistent runs for 56 of the 58 of those that had both."}, "notes": ["With so heavy an element, second variation can be a third off a self-consistent result.", "The anisotropy is for 0 K, and includes the dipolar energy. We haven't tested the orbital moments against measurements.", "The remaining notes are on the crystal's structure and ground state.", "r²SCAN can give a metal moments that are too large, or that the real one lacks, and can choose the wrong order."], "structure": {"cell": {"a": 3.57, "c": 10.709}, "sites": [["W", "1a", 0, 0, 0], ["Mn", "2g", 0, 0, 0.3382], ["Ni", "1c", 0.5, 0.5, 0], ["Ni", "2e", 0, 0.5, 0.5], ["Ni", "2h", 0.5, 0.5, 0.3325], ["Ni", "4i", 0, 0.5, 0.1657]], "relaxed_in": "r²SCAN", "starting_structure": "a calculated one from the Alexandria database"}, "values": {"anisotropy_constant_MJ_per_m3": -0.76, "anisotropy_energy_meV_per_magnetic_atom": -0.11, "easy_plane_at_right_angles_to": "c", "direction_is_clear_of_the_k_point_error": true, "orbital_moments_μB": {"spins along c": {"Mn": 0.016, "Ni2": 0.038, "Ni3": 0.035, "Ni4": 0.023}, "spins along a": {"Mn": 0.015, "Ni2": 0.039, "Ni3": 0.036, "Ni4": 0.025}}}, "ground_state": {"method": "r²SCAN", "program": "dft", "energy_above_hull_meV_per_atom": 18, "magnetic_order": "antiferromagnetic"}, "notes_on_the_results": {"notes": ["In the calculated order, spins are parallel out to 6.68 Å, and opposed in all of the Ni3–Ni3 pairs at 7.12 Å and in none of the Mn–Mn pairs at 7.14 Å. That leaves out the Ni atoms with smaller moments. An element's sites are numbered as they come in the structure. The real crystal's pattern can be another.", "Spin–orbit coupling is added to the collinear state by second variation. In r²SCAN the spin moments within atomic spheres are Mn ±3.68, Ni2 ±0.78, Ni3 ±0.74, Ni4 ±0.41 μB. The magnetic atoms are taken to be those of Mn, Ni2 and Ni3.", "The spins lie in the plane at right angles to c. Along c they cost 0.108 meV per magnetic atom more, so K = −0.76 MJ/m³, to within about 0.01 from the k-points and how they are summed.", "In meV per magnetic atom, the energy along a less that along c is made of −0.026 from spin–orbit coupling in second variation with smearing, −0.002 from removing the smearing and −0.079 from the dipolar fields between the atoms (without a sample's shape). Half the change in each element's spin–orbit energy is W −0.052, Mn +0.001, Ni +0.018. That splits what two elements cause together equally between them, and would add up to the first part if second order were exact.", "Orbital moments are means over a site's atoms, projected on orthogonalised (Löwdin) atomic orbitals, in second variation, and positive where parallel to the atom's spin.", "The dipolar part is summed over the spin density of the run without spin–orbit coupling. It leaves out each atom's field on itself, taking an atom to be all the points that lie nearest to it.", "In its projected form, r²SCAN sees the spin density only along the direction that is being tested, so a tilt of the spins away from that direction has no exchange field.", "The finest k-mesh has 1,296 points. The directions' energies are summed on it by tetrahedra, which have no smearing but converge more slowly with the k-mesh. The density, the spin and orbital moments and the elements' shares have a Gaussian smearing of 0.1 eV. The PAW data and the cutoff, of 528 eV, are the defaults of the DFT code."]}, "run_times": {"this_property": ["r²SCAN single point (24 atoms, 162 k-points, spin-polarised): 1.7 min on 8 vCPUs (Intel Xeon).", "NumPy and SciPy, dipolar sum over the spin density: 18 s on 8 vCPUs (Intel Xeon).", "r²SCAN single point with force-theorem magnetic anisotropy, continued from the converged state, 2 runs (24 atoms, 162 k-points, spin-polarised): 5.3 min and 18 min (1,296-point k-mesh for the non-self-consistent bands) on 8 vCPUs (Intel Xeon).", "Together these used 3.3 vCPU-hours."]}}